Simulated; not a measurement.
{"formula": "CaPt4Bi", "space_group": "F-43m", "property": "optical response and colour of a metal", "method": {"name": "r²SCAN", "program": "dft", "known_error": "In our tests on 21 metals, its reflectance near 633 nm missed the measured one by 4 percentage points in the median, but by 19 to 28 in copper, TiN and AuAl₂, and in an earlier test by 38 in VN."}, "notes": ["The spectrum is that of independent particles, without local fields or spin–orbit coupling. The free electrons' damping isn't calculated, but taken as 0.1 eV. The transitions between bands are smeared by 0.1 eV, and their lifetimes, which would smooth peaks and dips, are left out.", "A reflectance is a flat surface's at normal incidence, and the colour is that of its mirror reflection in daylight. They and ε are means over polarisations. The film is free-standing and has that mean ε, and the sunlight is AM1.5G. The sphere is far smaller than the wavelength, and a value for a range is a mean over photon energy. The dip is the lowest clear local minimum from 390 to 750 nm, and its place is only rough.", "The lowest plasmon is taken as the first energy at which ε₁ rises through zero with an ε₂ under 2, or under 5 if that zero is sharp. The strongest peak of energy loss can lie far higher. Over 8 eV ε₁ often grazes zero, so the plasmon can be many eV wide, and another zero could have counted. Its energy hasn't been tested against measurement."], "caution": "The crystal's structure or ground state is in some doubt; see the notes after the results.", "structure": {"cell": {"a": 7.668}, "sites": [["Ca", "4a", 0, 0, 0], ["Pt", "16e", 0.6251, 0.6251, 0.6251], ["Bi", "4c", 0.25, 0.25, 0.25]], "relaxed_in": "r²SCAN", "starting_structure": "a calculated one from the Alexandria database"}, "values": {"unscreened_plasma_energy_of_free_electrons_eV": 3.15, "lowest_plasmon_eV": 11.97, "interband_onset_eV": null, "reflectance_percent": {"450 nm": 56, "550 nm": 46, "633 nm": 62, "650 nm": 64}, "permittivity_at_633_nm": {"ε1": -8.3, "ε2": 18}, "dip_in_reflectance": {"wavelength_nm": 560, "reflectance_percent": 44}, "interband_ε2": {"0.5 eV": 28, "0.75 eV": 68, "1 eV": 93, "1.25 eV": 40, "1.5 eV": 26, "2 eV": 16, "3 eV": 15, "5 eV": 8.2}, "plasmonic_quality_−ε1/ε2_at_633_nm": 0.46, "colour_CIELAB": {"L*": 76, "a*": 8, "b*": -4, "C*": 9}, "sunlight_absorbed_by_an_opaque_piece_percent": 38, "daylight_through_a_10_nm_film_percent": 27, "absorption_of_a_small_sphere_in_water_um2_per_um3": {"400 to 700 nm": 14, "700 to 1350 nm": 3.8}, "mean_interband_ε2_from_800_to_2500_nm": 56}, "ground_state": {"method": "r²SCAN", "program": "dft", "energy_above_hull_meV_per_atom": 82, "magnetic_order": "none"}, "notes_on_the_results": {"notes": ["The mean ε₁ first rises through zero at 0.43 eV, but with an ε₂ of 41 that is too damped to count as a plasmon. The lowest zero that is sharp, or has little loss, is the plasmon at 11.97 eV.", "Up to 8 eV, the mean ε₂ of the transitions between bands has local peaks of 98 at 0.9 eV and 21 at 2.7 eV. It is already over 1 at 0.3 eV, the lowest energy that is looked at, so no onset is given. A clear window, in which it stays under 1 just above the plasmon, is looked for only where the plasmon lies under 5 eV.", "Between 0.5 and 5 eV, a small sphere of it in water absorbs with its most prominent peak at 2.12 eV, where its cross-section for each volume is 17 μm² per μm³ and ε is −1.6 + 13i. By 5 eV that cross-section has risen further, to 65. The sphere's plasmon needs ε₁ near −3.5 and a small ε₂.", "The remaining notes are on the crystal's structure and ground state.", "Spin–orbit coupling takes the ground state's density of states at the Fermi level from 0.79 to 0.57 per eV per atom. So large a change may come from a sharp peak, and is then unreliable."]}, "run_times": {"this_property": ["r²SCAN single point with independent-particle optics (6 atoms, 8×8×8 k-mesh, 108 bands, k·p interpolation between the k-points): 42 s on 4 vCPUs (Intel Xeon)."]}}